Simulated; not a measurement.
{"formula": "Mg9In2Bi", "space_group": "P4/mmm", "property": "plasma frequency and Fermi velocity", "method": {"name": "r²SCAN", "program": "The DFT code and BoltzTraP2 26.3.1", "known_error": "In our tests on 28 metals, its plasma frequencies missed the measured ones by 13% in the median and were mostly too high, most of all in the magnets Fe and FeSn, at 1.7 and 2.6 times the measured."}, "notes": ["BoltzTraP2 interpolated the bands from 3388 irreducible k-points. The sums over the Fermi surface are at 300 K, without spin–orbit coupling. The plasma frequency is Drude's, unscreened. All electrons are taken to have one mean free path λ, which isn't calculated. Correlations that make electrons heavier are left out."], "structure": {"cell": {"a": 4.492, "c": 13.557}, "sites": [["Mg", "1a", 0, 0, 0], ["Mg", "2e", 0, 0.5, 0.5], ["Mg", "2g", 0, 0, 0.3376], ["Mg", "4i", 0, 0.5, 0.177], ["In", "2h", 0.5, 0.5, 0.3378], ["Bi", "1c", 0.5, 0.5, 0]], "relaxed_in": "r²SCAN", "starting_structure": "a calculated one from the Alexandria database"}, "values": {"plasma_frequency_eV": 6.57, "rms_fermi_velocity_1e5_m_per_s": 9.97, "resistivity_times_mean_free_path_1e-16_ohm_m2": 11.8, "lowest_plasma_frequency_eV": 5.9, "highest_plasma_frequency_eV": 6.88, "resistivity_times_mean_free_path_along_best_axis_1e-16_ohm_m2": 10.9, "resistivity_times_mean_free_path_along_worst_axis_1e-16_ohm_m2": 14.3}, "ground_state": {"method": "r²SCAN", "program": "dft", "energy_above_hull_meV_per_atom": 29, "magnetic_order": "none"}, "notes_on_the_results": {"notes": ["The plasma frequency is 6.88 eV in the ab plane and 5.90 along c, with a root mean square of 6.57. On their own k-mesh, these sums have 0.38 states per eV and atom at the Fermi level.", "The resistivity times λ is 10.9 × 10⁻¹⁶ Ω m² in the ab plane and 14.3 along c, with a harmonic mean of 11.8."]}, "run_times": {"this_property": ["r²SCAN single point with band energies (12 atoms, 144 k-points, bands at 40 k-points): 21 s on 4 vCPUs (AMD EPYC).", "r²SCAN single point with band energies, 11 runs (12 atoms, 144 k-points): from 10 s (bands at 90 k-points) to 54 s (bands at 1,694 k-points) on 16 vCPUs (AMD EPYC), summing to 4.9 min.", "BoltzTraP2, band interpolation and Boltzmann transport, 5 runs (12 atoms, 9 bands): from 8 s (40 irreducible k-points) to 23 s (1,265 irreducible k-points) on 4 vCPUs (AMD EPYC), summing to 70 s.", "BoltzTraP2, band interpolation and Boltzmann transport (12 atoms, 9 bands, 3,388 irreducible k-points): 76 s on 32 vCPUs (AMD EPYC).", "Together these used 2.1 vCPU-hours."]}}